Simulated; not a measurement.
{"formula": "Tb3Zn11", "space_group": "Immm", "property": "orbital make-up of the electronic states", "method": {"name": "r²SCAN, with Löwdin's projections of the states", "program": "our DFT code", "known_error": "In our tests on 61 crystals, our DFT code and VASP agreed within 0.05 eV on a centre and 1 point on a share nine times in ten, but another choice of orbitals often changes a share by 10 to 60% of itself, and typically moves a centre by 0.1 eV, or by 0.3 for an early metal's d and 0.7 for a metal's p."}, "notes": ["Our DFT code projects the states on free atoms' orbitals, made orthogonal by Löwdin's method, and our own script averages over energy, so counts and shares are approximate.", "A shell's centre is the mean energy of the middle 80% of its filled states, over all its element's atoms, and its marks are the means around their 10% and 90% points. Its count includes its share of the bonds, so a formally empty shell has one too.", "In our tests against measurement (in arXiv:1505.05245 and arXiv:2007.11150), r²SCAN put the d states of Zn and Cd 1.6 to 3.2 eV too high.", "Energies are from the Fermi level, and states are counted down to −17 eV. A shell may have gaps between its marks, so its centre is a mean and needn't be a level. Weight in a distant band can pull a mark far out, and the centre too.", "Densities of states are of both spins, and are converged to about 5%, except beside narrow peaks and in dips. Those at the Fermi level are averaged over about 0.1 eV, so beside a steep edge they take in its tail.", "The d shell of Tb is wide enough to take in part of the neighbours' states, so its weight in the filled states and at the Fermi level can be too high.", "The remaining notes are on the crystal's structure and ground state.", "Tb is calculated as trivalent, with its 4f electrons held in the core, so their moment and levels are left out. Its PAW file is pslibrary's, regenerated with an added f projector that was set by agreement with VASP."], "caution": "Some of these results are doubtful; see the notes after them.", "values": {"filled_shells": {"Tb 5d": {"electrons_per_atom": 3.0, "centre_eV": -2.15, "lower_mark_eV": -6.4, "upper_mark_eV": -0.3}, "Zn 3d": {"electrons_per_atom": 10.0, "centre_eV": -7.5, "lower_mark_eV": -8.0, "upper_mark_eV": -7.0}}, "states_at_the_fermi_level_per_eV_per_atom": 0.41, "mean_states_per_eV_per_atom_in_ranges_from_the_fermi_level": {"−1.5 to 0 eV": 0.46, "−0.3 to 0 eV": 0.47, "0 to 0.3 eV": 0.39, "0 to 1.5 eV": 0.34}, "shares_at_the_fermi_level_percent": {"Tb 5d": 55, "Zn 3d": 2, "the rest": 43}, "states_at_the_fermi_level_per_eV_per_atom_of_its_element": {"Tb 5d": 1.05, "Zn 3d": 0.01}}, "structure": {"cell": {"a": 4.347, "b": 8.73, "c": 12.862}, "sites": [["Tb", "2a", 0, 0, 0], ["Tb", "4i", 0, 0, 0.2933], ["Zn", "2d", 0.5, 0, 0.5], ["Zn", "4h", 0, 0.1814, 0.5], ["Zn", "8l", 0, 0.2827, 0.1397], ["Zn", "8l", 0, 0.3597, 0.3436]], "relaxed_in": "r²SCAN", "starting_structure": "a calculated one from the Materials Project"}, "ground_state": {"method": "r²SCAN", "program": "our DFT code", "energy_above_hull_meV_per_atom": 0, "magnetic_order_without_4f_moments": "none"}, "notes_on_the_results": {"notes": ["Within 1.5 eV of the Fermi level the density of states, per eV and atom and averaged over about 0.1 eV, is highest (0.57) at −1.15 eV. It stays above half of that from −2.08 to +0.78 eV, which reaches beyond those 1.5 eV. Within 1.5 eV of the Fermi level it is lowest (0.27) at +0.90 eV.", "The rest of the states lies in shells that aren't named, such as most elements' outer s, or in no orbital, as between the atoms. At the Fermi level it is so large that the named shells are a poor description. Most metals' empty p shells aren't projected on, so their neighbours' counts and shares take in part of that weight."]}, "run_times": {"this_property": ["Our DFT code, r²SCAN single point with density of states (14 atoms, 9×9×9 k-mesh, 17×17×17 k-mesh for the density of states): 94 s on 16 vCPUs (AMD EPYC)."]}}